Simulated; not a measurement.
{"formula": "AgNiS4", "space_group": "P2/c", "property": "orbital make-up of the electronic states", "method": {"name": "r²SCAN, with Löwdin's projections of the states", "program": "our DFT code", "known_error": "In our tests on 61 crystals, our DFT code and VASP agreed within 0.05 eV on a centre and 1 point on a share nine times in ten, but another choice of orbitals often changes a share by 10 to 60% of itself, and typically moves a centre by 0.1 eV, or by 0.3 for an early metal's d and 0.7 for a metal's p."}, "notes": ["Our DFT code projects the states on free atoms' orbitals, made orthogonal by Löwdin's method, and our own script averages over energy, so counts and shares are approximate.", "A shell's centre is the mean energy of the middle 80% of its filled states, over all its element's atoms, and its marks are the means around their 10% and 90% points. Its count includes its share of the bonds, so a formally empty shell has one too.", "Energies are from the Fermi level, and states are counted down to −12 eV, or −17 for S 3p. A shell may have gaps between its marks, so its centre is a mean and needn't be a level. Weight in a distant band can pull a mark far out, and the centre too.", "Densities of states are of both spins, and are converged to about 5%, except beside narrow peaks and in dips. Those at the Fermi level are averaged over about 0.1 eV, so beside a steep edge they take in its tail.", "The rest of the states lies in shells that aren't named, such as most elements' outer s, or in no orbital, as between the atoms. Most metals' empty p shells aren't projected on, so their neighbours' counts and shares take in part of that weight."], "values": {"filled_shells": {"Ag 4d": {"electrons_per_atom": 9.8, "centre_eV": -3.72, "lower_mark_eV": -5.1, "upper_mark_eV": -2.1}, "Ni 3d": {"electrons_per_atom": 8.7, "centre_eV": -1.74, "lower_mark_eV": -4.2, "upper_mark_eV": -0.6}, "S 3p": {"electrons_per_atom": 4.4, "centre_eV": -3.87, "lower_mark_eV": -7.5, "upper_mark_eV": -0.8}}, "states_at_the_fermi_level_per_eV_per_atom": 0.7, "mean_states_per_eV_per_atom_in_ranges_from_the_fermi_level": {"−1.5 to 0 eV": 0.94, "−0.3 to 0 eV": 0.71, "0 to 0.3 eV": 0.49, "0 to 1.5 eV": 0.2}, "shares_at_the_fermi_level_percent": {"S 3p": 60, "Ni 3d": 28, "Ag 4d": 7, "the rest": 5}, "states_at_the_fermi_level_per_eV_per_atom_of_its_element": {"Ag 4d": 0.31, "Ni 3d": 1.17, "S 3p": 0.63}}, "structure": {"cell": {"a": 7.715, "b": 3.974, "c": 8.444, "beta": 119.4}, "sites": [["Ag", "2e", 0, 0.0482, 0.25], ["Ni", "2b", 0.5, 0.5, 0], ["S", "4g", 0.2405, 0.4193, 0.7314], ["S", "4g", 0.3065, 0.171, 0.5518]], "relaxed_in": "r²SCAN", "starting_structure": "a calculated one from the Alexandria database"}, "ground_state": {"method": "r²SCAN", "program": "our DFT code", "energy_above_hull_meV_per_atom": 124, "magnetic_order": "none"}, "notes_on_the_results": {"notes": ["Within 1.5 eV of the Fermi level the density of states, per eV and atom and averaged over about 0.1 eV, is highest (1.63) at −1.45 eV. It stays above half of that from −1.83 to −0.73 eV, which reaches beyond those 1.5 eV. Unaveraged, it is under 0.002, as in a gap or a very light band, from about +0.58 to +1.18 eV."]}, "run_times": {"this_property": ["Our DFT code, r²SCAN single point with density of states (12 atoms, 225 k-points, 1,530-point k-mesh for the density of states): 32 s on 16 vCPUs (AMD EPYC)."]}}